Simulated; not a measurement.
{"formula": "MgAlIO6", "space_group": "P-31c", "property": "band gap", "method": {"name": "HSE06, without phonons or spin–orbit coupling, but for the values that name the coupling", "program": "dft", "known_error": "In our tests on crystals other than halides to which it gave 4 to 6 eV, HSE06 missed 14 measured band gaps by 0.4 eV on average, nearly always too narrow, and 28 edges of absorption by as much, either way."}, "notes": ["HSE06's band edges were sought on its k-mesh, at points where the ground state's bands lie at or near their edges, and where its own levels pointed to a narrower gap. So a place that symmetry doesn't fix is usually taken from those bands, and is only rough.", "The change that spin–orbit coupling makes to the gap is from HSE06 made self-consistent with it.", "Coordinates of k are in the reciprocal axes of the conventional cell."], "structure": {"cell": {"a": 4.92, "c": 9.071}, "sites": [["Mg", "2b", 0, 0, 0], ["Al", "2c", "1/3", "2/3", 0.25], ["I", "2d", "2/3", "1/3", 0.25], ["O", "12i", 0.0036, 0.3598, 0.6364]], "relaxed_in": "r²SCAN", "starting_structure": "a calculated one from the Alexandria database"}, "values": {"band_gap_eV": 4.72, "gap_type": "indirect", "valence_top_at": "near k = (0.35, 0, 0)", "conduction_bottom_at": "Γ", "least_direct_gap_eV": 4.83, "least_direct_gap_at": "Γ", "band_gap_with_spin_orbit_eV": 4.73, "least_direct_gap_with_spin_orbit_eV": 4.84}, "ground_state": {"method": "r²SCAN", "program": "dft", "energy_above_hull_meV_per_atom": 0, "band_gap_eV": 3.51, "band_gap_with_spin_orbit_eV": 3.52, "magnetic_order": "none"}, "run_times": {"this_property": ["HSE06 single point with band energies, 2 runs (18 atoms, 32 k-points): 12 s (bands at 2 k-points) and 60 s (bands at 4 k-points) on 16 vCPUs.", "HSE06+SOC single point with band energies (18 atoms, 32 k-points, bands at 2 k-points): 93 s on 16 vCPUs (AMD EPYC).", "Together these used 44 vCPU-minutes."]}}